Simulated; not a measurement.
{"title": "A matched pair for the selective deposition of HfO₂: HfCl₄, with BuSH as the inhibitor, on Cu(111) and on hydroxylated cristobalite", "precursor": "HfCl₄ [hafnium tetrachloride]", "inhibitor": "BuSH [butanethiol]", "co-reactant": "H₂O [water]", "series": ["Selective deposition: HfCl₄ [hafnium tetrachloride], after BuSH [butanethiol], on two surfaces. The first is bare Cu(111), and the second is each member in turn"], "method": "Plane-wave PAW DFT, on periodic slabs. Learned potentials quenched any glass and proposed the poses and paths, and r²SCAN+rVV10 refined the lowest, so it gives the structures, bond lengths and charges. The other functionals' energies are single points on those structures, with hybrids only where the slab has a gap. A lower pose or path may exist, and only a few sorts of first reaction were searched. On a layer those were up to three sorts at what is left of the surface, and one attack on the inhibitor.", "known_errors": "Such calculations failed our test of whether they predict a measured selectivity. A kinetic rule, which we fixed beforehand, turned their energies into a call of growth on one surface, on the other, or with no selectivity. It was right for 22 of 50 published cases (44%), where always saying “no selectivity” is right for 25. Of the 25 selective cases it got 6 and had 3 backwards, and it called 9 of the other 25 selective. Where all the functionals agreed it was right for 19 of 38. On 24 further cases it got 11, as does that same guess. This tests the slabs, the energies and that rule together, and says nothing of any one energy's accuracy. The simpler comparisons of rates that are given here weren't tested themselves, and neither they nor the methods' agreement should be read as a forecast of whether or where a film grows. Each surface is one small, ideal patch, which is taken to stay as it is. A rate is that of the most reactive site that was found, however scarce, so a face with few such sites can seem as reactive as one with many. Steps, grain boundaries, dirt, later reactions, the precursor's decomposition in the gas and the growth of nuclei are left out, so a ratio of first steps' rates isn't a film's selectivity. This method's transition states missed our check against measurements: r²SCAN+rVV10 put 18 of 19, mostly of small molecules on silicon and metals, lower against the gas than experiments do, and was off by 0.38 eV on average (76% of their mean size, or 3.7 decades in a rate at 250 °C), and rev-vdW-DF2 by 0.30 eV (59%). A second check judged r²SCAN+rVV10's mean errors by pass marks that we fixed beforehand. Its measurements are mostly of small molecules, and its desorptions mostly of weakly bound ones, near 200 K. The 55 free-energy barriers to desorption from metals were 22% off, mostly too high, which passes, but is no better than guessing one value for all (rev-vdW-DF2 was 30% off, mostly too low, and misses). Without Au and Ag r²SCAN+rVV10's error is 32%, which would miss. The 31 on bare oxides and graphite were 18% off, which passes (rev-vdW-DF2 was 29% off, and misses). The 20 prefactors of desorption were 1.5 decades off, mostly too high, which only just passes, but is no better than guessing one value for all. The 16 free-energy barriers to a first reaction on metals were 26% off, mostly too low, which misses (rev-vdW-DF2 was 26% off, mostly too low, and misses). The 14 free-energy barriers to a layer's decomposition on metals were 51% off, mostly too high, which misses, and is no better than guessing one value for all (rev-vdW-DF2 was 50% off, and misses). The worst was four times too high, in a perfect layer that left its fragments no free site, and 3 more layers gave no value. The 10 chances that a precursor reacts at a collision were 4.2 decades off, too high in 8, which misses, and is no better than guessing one value for all (rev-vdW-DF2 was 4.0 decades off, too high in 8, and misses). About half of those references are our estimates from the dose that saturates a face, whereas the calculation is for its best site. The 12 chances that H₂ or CH₄ reacts at a collision with a metal were 1.6 decades off, too high in 12, which passes (rev-vdW-DF2 was 1.0 decades off, too high in 10, and passes). The 43 full layers' densities were 27% off, which misses. On metals the outcome was right for 42 of 43 molecules that react on heating, and 18 of 27 that leave whole, which misses. Another 5 of its slowest cases hadn't ended. No rate was checked for a precursor of Mo, Ru or Hf, on a native oxide, or for any precursor on a layer.", "definitions": "Energies are electronic ones, in eV, with no zero-point term. A binding energy, a top and a reaction energy count from the surface and the molecule apart, and are negative where they lie lower. A reaction's top is its highest saddle, or what stands in for one, and its products may lie higher still. Its barrier is that top above the whole molecule's bound state, as it's given. No barrier was searched between that state and the gas or a path's start, so the desorption barrier is taken as the binding's size. A reaction's values are those of the site where its path was followed, and its product may lie lower at another. A table of the fastest reaction's rates takes each method's own fastest at each temperature. But on a layer each reaction's way in from the gas was followed too, and gives the top where it's the harder step. A layer's loss counts from the intact layer, with any co-reactant apart. It's that of one of the better-held molecules, so a weaker one may go sooner, and the last ones later. A method that has no value for it is given r²SCAN+rVV10's in the fates. Those and the uptakes are a freshly dosed layer's, before any co-reactant. A star marks what is bound to the surface, and ·H a molecule or ligand that has taken up a hydrogen.", "rates": {"about": "Rates are by transition-state theory, from each named method's energies on r²SCAN+rVV10's structures, with a value for each temperature. The spread is the range of the methods' logarithms. rev-vdW-DF2 and optB88-vdW are close kin, so their agreement shows little. Gases are ideal, with their translation, rigid rotation, symmetry number and spin. Calculated vibrations are r²SCAN+rVV10's harmonic ones, of the whole molecule and of the surface's light atoms that it engages. A small imaginary one counts as real, and any under 50 cm⁻¹ is raised to that. Vibrations from the clean face are r²SCAN+rVV10's harmonic ones for the same sort of state without the inhibitor, so they leave out any entropy that crowding takes. Estimated vibrations come from a rule of ours, which turns a gas's rigid motions into soft vibrations and is fitted to calculated ones, so their prefactors are only typical ones. On 919 calculated states, most of them outside that fit, it misses the free energy's thermal part by 12% on average (about 13-fold in a rate at 280 °C), and by far more with bulky ligands, so it's shifted to match a like calculated state where there is one. Every site is taken to cover 0.2 nm², to match the calculated one, to ignore its neighbours and to trap each molecule that strikes it while it's empty. Desorption follows from that by detailed balance. “At once” marks a constant over kT/h, about 10¹³ s⁻¹, where this theory fails and no spread is given. A reaction's rate is how fast an unreacted site is converted for good, if that were its only reaction. A product can fall back until its by-product leaves, or until a further step uses it up, which is assumed to take a second. Only the time that a site spends unreacted is counted, so a rate can exceed that step's. A layer's group that leaves as a molecule counts as lost only once it's in the gas. An H atom that splits off an arriving molecule on a metal is assumed not to return. The rate includes the wait for a molecule, so it can't exceed the collisions, and methods that all reach that limit may still differ on the barrier. Tunnelling, other conformers and a weakly bound molecule's free gliding are left out, so the spread isn't the whole error. These are single steps on an ideal face, and not rates of growth.", "celsius": [150, 250, 350], "pressures_Pa": {"precursor": 10, "inhibitor": 100, "co-reactant": 100}}, "surfaces": {"Cu(111)": {"is": "bare Cu(111)", "work_function_eV": {"r²SCAN+rVV10": 4.93}}, "hydroxylated cristobalite": {"is": "α-cristobalite SiO₂(101) with 4.9 single silanols per nm²", "slab's_band_edges_from_the_vacuum_eV": {"r²SCAN+rVV10": {"highest_filled": -8.31, "lowest_empty": -1.59}, "HSE06-D3(BJ)": {"highest_filled": -9.17, "lowest_empty": -1.4}}}}, "precursor_on_the_clean_surfaces": {"Cu(111)": {"cell": "0.88 nm², 64 atoms before the gas, 4×4 k-points and 510 eV", "whole_molecule": {"held_by": "4 bonds between its Hf and the face's Cu and 3 bonds between its Cl and the face's Cu", "shortest_distances_Å": {"its Hf to the face's Cu": 2.51, "its Cl to the face's Cu": 2.43}, "its_most_stretched_bond": "Hf–Cl, by 8%", "bader_charge_of_the_bound_molecule_e": -0.3, "binding_energy_eV": {"r²SCAN+rVV10": -1.24, "rev-vdW-DF2": -0.72, "optB88-vdW": -0.78, "spread": "0.52 eV (42%)"}, "vibrations": "calculated", "desorption": {"log10_prefactor_per_second_at_250_C": 16.5, "log10_rate_constant_per_second": {"r²SCAN+rVV10": [3.0, 5.6, 7.4], "rev-vdW-DF2": [9.2, 10.6, 11.6], "optB88-vdW": [8.5, 10.1, 11.1], "spread": [6.2, 5.0, 4.2]}}}, "fastest_reaction_by_r²SCAN+rVV10_at_250_C": {"equation": "HfCl₄ → HfCl₃* + Cl*", "doubts": ["Some of these results are doubtful; see the notes after them."], "sort": "scission of its Hf–Cl bond", "lengths_at_its_top_Å": {"Hf–Cl, parting": 2.95}, "bader_charge_of_the_gas's_atoms_at_its_end_e": -0.21, "reaction_energy_eV": {"r²SCAN+rVV10": -1.19, "rev-vdW-DF2": -0.71, "optB88-vdW": -0.77, "spread": "0.48 eV (40%)"}, "vibrations": "calculated", "log10_prefactor_per_second_at_250_C": 12.8, "notes_on_the_results": {"doubts": ["By r²SCAN+rVV10 at 250 °C its product mostly falls back, so its rate rests on the assumed further step, and would be higher if that is quicker, as when its parts move apart on the metal or one of them desorbs."]}}}, "hydroxylated cristobalite": {"cell": "1.63 nm², 112 atoms before the gas, 1×1 k-points and 540 eV", "whole_molecule": {"held_by": "2 bonds between its Hf and the face's O and 3 hydrogen bonds between its Cl and the face's H", "shortest_distances_Å": {"its Hf to the face's O": 2.27, "its Cl to the face's H": 2.17}, "its_most_stretched_bond": "Hf–Cl, by 5%", "bader_charge_of_the_bound_molecule_e": -0.02, "binding_energy_eV": {"r²SCAN+rVV10": -1.19, "rev-vdW-DF2": -0.92, "optB88-vdW": -1.13, "HSE06-D3(BJ)": -1.22, "ωB97M-V": -1.25, "spread": "0.33 eV (28%)"}, "vibrations": "calculated", "desorption": {"log10_prefactor_per_second_at_250_C": 17.9, "log10_rate_constant_per_second": {"r²SCAN+rVV10": [4.8, 7.3, 9.0], "rev-vdW-DF2": [7.9, 9.9, 11.1], "optB88-vdW": [5.5, 7.9, 9.5], "HSE06-D3(BJ)": [4.4, 7.0, 8.7], "ωB97M-V": [4.1, 6.8, 8.5], "spread": [3.8, 3.1, 2.6]}}}, "fastest_reaction_by_r²SCAN+rVV10_at_250_C": {"equation": "O–H* + HfCl₄ → O–HfCl₃* + HCl", "sort": "exchange of its Cl with the face's O–H", "lengths_at_its_top_Å": {"O–H, parting": 1.25, "H–Cl, forming": 1.52, "Hf–O, forming": 1.9}, "reaction_energy_with_the_by_product_in_the_gas_eV": {"r²SCAN+rVV10": -0.47, "rev-vdW-DF2": -0.35, "optB88-vdW": -0.5, "HSE06-D3(BJ)": -0.59, "ωB97M-V": -0.56, "spread": "0.24 eV (51%)"}, "the_same_with_the_product_settled_to_a_lower_form_which_the_rates_do_not_use_eV": {"r²SCAN+rVV10": -0.61, "rev-vdW-DF2": -0.48, "optB88-vdW": -0.64, "HSE06-D3(BJ)": -0.7, "ωB97M-V": -0.71, "spread": "0.23 eV (38%)"}, "desorption_barrier_of_the_by_product_eV": {"r²SCAN+rVV10": 0.34, "rev-vdW-DF2": 0.31, "optB88-vdW": 0.35, "HSE06-D3(BJ)": 0.34, "ωB97M-V": 0.23, "spread": "0.12 eV (35%)"}, "vibrations": "calculated", "log10_prefactor_per_second_at_250_C": 12.9}}}, "inhibitor_on_the_clean_surfaces": {"Cu(111)": {"cell": "0.88 nm², 64 atoms before the gas, 4×4 k-points and 510 eV", "whole_molecule": {"held_by": "1 bond between its S and the face's Cu", "shortest_distances_Å": {"its S to the face's Cu": 2.34}, "bader_charge_of_the_bound_molecule_e": 0.05, "binding_energy_eV": {"r²SCAN+rVV10": -1.14, "rev-vdW-DF2": -0.9, "optB88-vdW": -1.0, "spread": "0.24 eV (21%)"}, "vibrations": "calculated", "desorption": {"log10_prefactor_per_second_at_250_C": 17.3, "log10_rate_constant_per_second": {"r²SCAN+rVV10": [4.6, 7.0, 8.7], "rev-vdW-DF2": [7.4, 9.3, 10.6], "optB88-vdW": [6.3, 8.4, 9.9], "spread": [2.8, 2.3, 1.9]}}}, "fastest_reaction_by_r²SCAN+rVV10_at_250_C": {"equation": "BuSH → SBu* + H*, by S–H scission", "doubts": ["Some of these results are doubtful; see the notes after them."], "sort": "scission of its S–H bond", "lengths_at_its_top_Å": {"S–H, parting": 1.67}, "bader_charge_of_the_gas's_atoms_at_its_end_e": -0.68, "reaction_energy_eV": {"r²SCAN+rVV10": -1.89, "rev-vdW-DF2": -1.42, "optB88-vdW": -1.44, "spread": "0.47 eV (25%)"}, "vibrations": "calculated", "log10_prefactor_per_second_at_250_C": 13.1, "notes_on_the_results": {"doubts": ["Its reaction energy is that of a lower form of the product, to which no way was calculated."]}}, "other_reactions": [{"equation": "BuSH → SH* + C₄H₉*", "doubts": ["Some of these results are doubtful; see the notes after them."], "r²SCAN+rVV10": {"reaction_energy_eV": -1.34}, "notes_on_the_results": {"doubts": ["At 250 °C its product mostly falls back.", "Its reaction energy is that of a lower form of the product, to which no way was calculated."]}}]}, "hydroxylated cristobalite": {"cell": "1.63 nm², 112 atoms before the gas, 1×1 k-points and 540 eV", "whole_molecule": {"held_by": "1 hydrogen bond between its S and the face's H and 1 hydrogen bond between its H and the face's O", "shortest_distances_Å": {"its S to the face's H": 2.18, "its H to the face's O": 2.29}, "bader_charge_of_the_bound_molecule_e": 0.07, "binding_energy_eV": {"r²SCAN+rVV10": -0.71, "rev-vdW-DF2": -0.65, "optB88-vdW": -0.83, "HSE06-D3(BJ)": -0.77, "ωB97M-V": -0.68, "spread": "0.18 eV (25%)"}, "vibrations": "calculated", "desorption": {"log10_prefactor_per_second_at_250_C": 17.5, "log10_rate_constant_per_second": {"r²SCAN+rVV10": [10.4, 11.8, 12.7], "rev-vdW-DF2": [11.1, 12.3, "at once"], "optB88-vdW": [9.0, 10.6, 11.7], "HSE06-D3(BJ)": [9.7, 11.2, 12.2], "ωB97M-V": [10.8, 12.1, 12.9], "spread": [2.1, 1.7, null]}}}, "fastest_reaction_by_r²SCAN+rVV10_at_250_C": {"equation": "OH* + BuSH → SBu* + H₂O", "sort": "condensation of its S–H with the face's O–H group", "lengths_at_its_top_Å": {"S–H, parting": 1.77, "Si–O, parting": 1.74, "H–O, forming": 1.1, "Si–S, forming": 2.57}, "reaction_energy_with_the_by_product_in_the_gas_eV": {"r²SCAN+rVV10": 0.31, "rev-vdW-DF2": 0.27, "optB88-vdW": 0.15, "HSE06-D3(BJ)": 0.12, "ωB97M-V": 0.28, "spread": "0.19 eV (61%)"}, "desorption_barrier_of_the_by_product_eV": "The products lie under 0.1 eV higher apart than where the path ended, which may be a strained state.", "vibrations": "calculated", "log10_prefactor_per_second_at_250_C": 11.7}, "other_reactions": [{"equation": "BuSH → SBu* + H*, by S–H scission, opening one of the face's Si–O bonds", "r²SCAN+rVV10": {"reaction_energy_eV": 0.96}, "notes_on_the_results": {"doubts": ["At 250 °C its product mostly falls back."]}}]}}, "inhibitor_layers": {"Cu(111)": {"form": "a layer of C₄H₉S from BuSH, held by S–Cu bonds (BuSH → C₄H₉S* + ½ H₂)", "molecules_in_the_cell": 9, "molecules_per_nm2": 6.1, "height_Å": 7.9, "bonds_to_the_face": {"S–Cu": {"for_each_molecule": 3.0, "mean_Å": 2.31}}, "share_of_the_face_hidden_from_above": 0.97, "widest_opening_from_above_Å": 0.4, "widest_opening_with_one_missing_Å": 2.2, "energy_of_adding_the_first_eV": {"r²SCAN+rVV10": -1.59, "rev-vdW-DF2": -1.2, "optB88-vdW": -1.23, "spread": "0.39 eV (25%)"}, "loss_by_heat": {"equation": "C₄H₉S* → C₄H₉* + S*", "doubts": ["Some of these results are doubtful; see the notes after them."], "reaction_energy_eV": {"r²SCAN+rVV10": 1.39, "rev-vdW-DF2": 1.29, "optB88-vdW": 1.25, "spread": "0.14 eV (10%)"}, "vibrations": "calculated and estimated", "log10_rate_of_crossing_its_top_per_molecule_per_second": {"r²SCAN+rVV10": [-5.1, -1.6, 0.7], "rev-vdW-DF2": [-3.7, -0.5, 1.7], "optB88-vdW": [-3.4, -0.3, 1.9], "spread": [1.7, 1.3, 1.2]}, "notes_on_the_results": {"doubts": ["By r²SCAN+rVV10 at 250 °C its product mostly falls back, so its rate of crossing is an upper limit on its decomposing by this path.", "In C₄H₉S* → C₄H₉* + S* nothing was followed to the gas. Its products lie where the path ended, which may be far above their lowest places. So the molecule may decompose nearly as fast as it crosses that top."]}}, "loss_by_H₂O": {"equation": "C₄H₉S* + H₂O → BuSH + OH*", "doubts": ["Some of these results are doubtful; see the notes after them."], "reaction_energy_with_the_by_product_in_the_gas_eV": {"r²SCAN+rVV10": 1.75, "rev-vdW-DF2": 1.65, "optB88-vdW": 1.76, "spread": "0.11 eV (6%)"}, "the_same_with_the_product_settled_to_a_lower_form_which_the_rates_do_not_use_eV": {"r²SCAN+rVV10": 1.51, "rev-vdW-DF2": 1.42, "optB88-vdW": 1.52, "spread": "0.10 eV (7%)"}, "vibrations": "calculated", "notes_on_the_results": {"doubts": ["A stretch of its way has no located saddle, and a higher one may lie there.", "This is of H₂O's binding. No bound state of the whole molecule was found."]}}}, "hydroxylated cristobalite": {"no_layer": "No layer was built, since by r²SCAN+rVV10 the whole molecule leaves within a second even at 100 °C, and no reaction that was found would leave a lasting product within an hour at 1 kPa and up to 400 °C."}}, "precursor_on_a_full_layer": {"Cu(111)": {"note": "These take the layer as given, though r²SCAN+rVV10 doesn't show it to stay at 350 °C.", "whole_molecule": {"held_by": "no bond or hydrogen bond, going by distances", "shortest_distances_Å": {"its Hf to an inhibitor's H": 2.91}, "height_of_its_Hf_above_the_undisturbed_layer's_highest_heavy_atom_Å": 3.7, "bader_charge_of_the_bound_molecule_e": -0.02, "binding_energy_eV": {"r²SCAN+rVV10": -0.3, "rev-vdW-DF2": -0.29, "optB88-vdW": -0.44, "spread": "0.15 eV (50%)"}, "vibrations": "estimated", "desorption": {"log10_rate_constant_per_second": {"r²SCAN+rVV10": ["at once", "at once", "at once"], "rev-vdW-DF2": ["at once", "at once", "at once"], "optB88-vdW": [12.5, "at once", "at once"]}}}, "fastest_reaction_by_r²SCAN+rVV10_at_250_C": {"equation": "HfCl₄ → HfCl₃* + Cl*", "doubts": ["Its way in between the inhibitors wasn't followed all the way from the gas, and may have a higher point.", "Some of these results are doubtful; see the notes after them."], "sort": "scission of its Hf–Cl bond", "lengths_at_its_top_Å": {"Hf–Cl, parting": 3.44}, "vibrations": "from the clean face and estimated", "log10_prefactor_per_second_at_250_C": 12.7, "notes_on_the_results": {"doubts": ["Its product is a neutral HfC₄H₉SCl₃ with no bond to the face or the layer, which could desorb. That wasn't calculated, so its rate isn't that of anything's staying, and leaves out any escape before that product falls back.", "The search moved inhibitors by up to 2.3 Å across the face, and the energies include that. No barrier to those moves was calculated, so the layer may block more than this shows.", "Other bonds changed too, or an inhibitor was pushed up, and the energies include that."]}}}}, "precursor_on_a_layer_with_one_molecule_missing": {"Cu(111)": {"note": "These take the layer as given, though r²SCAN+rVV10 doesn't show it to stay at 350 °C.", "not_searched": ["The products of scission of its Hf–Cl bond didn't keep their bonds as DFT relaxed them."], "whole_molecule": {"held_by": "no bond or hydrogen bond, going by distances", "shortest_distances_Å": {"its Hf to an inhibitor's H": 3.04}, "height_of_its_Hf_above_the_undisturbed_layer's_highest_heavy_atom_Å": 1.5, "bader_charge_of_the_bound_molecule_e": 0.01, "binding_energy_eV": {"r²SCAN+rVV10": -0.52, "rev-vdW-DF2": -0.45, "optB88-vdW": -0.69, "spread": "0.24 eV (46%)"}, "vibrations": "estimated", "desorption": {"log10_prefactor_per_second_at_250_C": 16.5, "log10_rate_constant_per_second": {"r²SCAN+rVV10": [11.6, 12.6, "at once"], "rev-vdW-DF2": [12.4, "at once", "at once"], "optB88-vdW": [9.6, 10.9, 11.8], "spread": [2.8, null, null]}}}}}, "comparison": {"about": "These are calculated steps on ideal slabs, and no forecast of whether or where a film grows, even where the methods agree. A rule that we built on such steps called 22 of 50 published cases of selective deposition rightly (44%), where always saying “no selectivity” gets 25. What follows comes from the same states as the rates above. The precursor's uptake is how often an empty site gains it for at least a second. Where the bound molecule stays that long, every collision is assumed to count, less any that a calculated saddle before that state turns back. Otherwise it's the collisions times the chance of its likeliest reaction that leaves its central atom there. It has a range where a product can fall back or carry that atom off, or where the whole molecule, if it ignored its neighbours, would fill most sites but leaves within a second, as the further step that uses that state up takes a second or no time. Where r²SCAN+rVV10 has a by-product leave within that second, its calculated exit is the further step, and gives no range. By our own criterion the inhibitor stays where a lone molecule takes the layer's form within 100 s at 100 Pa, and then can't return to the gas within a second. A form that loses an H to a metal, or an acidic one to a bare metallic nitride's N or a metal's adsorbed O (whose hop to the metal is assumed), stays instead unless it's over 0.2 eV uphill in free energy, with that H adsorbed or gone as H₂ at 0.1 Pa, and always where we lack the H's energy. The layer is then taken to be complete, unless heat removes one of its molecules, or takes one over the top of a scission on a metal (other than a β hydrogen's), within a second, which may only thin it, and the precursor then has no rate. Nor has it where a form that wouldn't last crosses such a top, or loses one of two fragments other than H, sooner than it returns to the gas. Otherwise, where no form stays the surface is taken to be clean, though a few molecules may still break there, and where only another form does, whose layer wasn't calculated, the precursor has no rate. A layer is full by our own cut-off on what a further molecule gains, and a missing molecule's site is as it was before the inhibitor came. Further bonds, cross-links and reactions of a molecule's leftover ligands are left out, and only a few sorts of loss were searched. A form that has given off a by-product is assumed not to return, though on a hydroxylated oxide it might, by taking a neighbouring OH's proton.", "the_inhibitor's_fate": {"Cu(111)": {"r²SCAN+rVV10": ["stays", "stays", "may decompose"], "rev-vdW-DF2": ["stays", "stays", "may decompose"], "optB88-vdW": ["stays", "stays", "thins or decomposes"]}, "hydroxylated cristobalite": {"r²SCAN+rVV10": ["reacts too slowly to stay", "reacts too slowly to stay", "reacts too slowly to stay"], "rev-vdW-DF2": ["reacts too slowly to stay", "reacts too slowly to stay", "reacts too slowly to stay"], "optB88-vdW": ["reacts too slowly to stay", "reacts too slowly to stay", "reacts too slowly to stay"], "HSE06-D3(BJ)": ["reacts too slowly to stay", "reacts too slowly to stay", "reacts too slowly to stay"], "ωB97M-V": ["reacts too slowly to stay", "reacts too slowly to stay", "reacts too slowly to stay"]}}, "log10_of_the_precursor's_uptake_on_Cu(111)_over_that_on_hydroxylated cristobalite": {"without the inhibitor": {"r²SCAN+rVV10": ["-3.0 to 0.0", "-5.5 to 0.0", "-7.2 to 0.0"], "rev-vdW-DF2": ["-8.8 to 0.0", "-10.2 to 0.0", "-10.9 to 0.1"], "optB88-vdW": ["-8.1 to 0.0", "-9.6 to 0.0", "-10.6 to 0.0"], "spread": [5.8, 4.7, 3.7]}}, "at_250_C": {"the inhibitor": "By r²SCAN+rVV10, on Cu(111) the inhibitor stays, and on hydroxylated cristobalite it reacts too slowly to stay. On Cu(111) heat breaks up a better-held molecule of the layer in very roughly 10^2 s (C₄H₉S* → C₄H₉* + S*, +1.4 eV), though its fragments lie so high, where its path ended, that they would nearly always rejoin. What that leaves can differ from the calculated gap.", "without the inhibitor": "By r²SCAN+rVV10, on Cu(111) the precursor is taken up by reacting (HfCl₄ → HfCl₃* + Cl*), at about 10^-1 s⁻¹, or at about 10^4 s⁻¹ if that product, which can fall back, is used up at once. On hydroxylated cristobalite the precursor is taken up by reacting (O–H* + HfCl₄ → O–HfCl₃* + HCl), at about 10^4 s⁻¹. On hydroxylated cristobalite part of that reaction's way has no calculated top, so the rate may be too high. Its calculated uptake is left undecided between the two by all 3 methods."}}, "run_times": {"about": "Measured hours of all the calculations that this pair draws on, most of which other records share. A card is a GPU.", "programs": ["dft", "dft", "PET-MAD-S 1.6.0", "dft-python", "simple-dftd3 1.7"], "r²SCAN+rVV10": {"core_hours": 1082.37}, "rev-vdW-DF2": {"core_hours": 176.39}, "optB88-vdW": {"core_hours": 176.78}, "HSE06-D3(BJ)": {"core_hours": 19.35}, "ωB97M-V": {"core_hours": 110.08}, "searches, and other runs": {"core_hours": 845.45, "card_hours": 0.2}}}